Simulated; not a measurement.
{"formula": "EuB6", "space_group": "Pm-3m", "property": "Bader charges", "method": {"name": "r²SCAN, with Bader's analysis of the density", "program": "our DFT code", "known_error": "In our tests on over 100 crystals, our DFT code's and VASP's mean charges of an element differed by 0.01 e in the median, and by about 0.3 e at most, in perchlorates, where our DFT code's match a calculation with all the electrons."}, "notes": ["A Bader charge is not an oxidation state: in a salt it's usually smaller, and in an alloy it also counts how the atoms share the space.", "Our own script averages the atoms' charges, and gives any maximum of the density on a bond between two like atoms of a non-metal or metalloid to those atoms.", "Electrons between the atoms, as in an electride, count as an atom's unless the density has a maximum there.", "The remaining notes are on the crystal's structure and ground state.", "r²SCAN puts Eu's filled 4f levels too high, which narrows the gap of a compound of divalent Eu or closes it, and its volume can be 5% too small. It also binds trivalent Eu too weakly, by about 0.6 eV for each Eu atom beyond its usual error, in our test against measurement.", "r²SCAN can choose the wrong magnetic order in a metal."], "caution": "The crystal's structure or ground state is in some doubt; see the notes after the results.", "values": {"mean_charges_e": {"Eu": 1.58, "B": -0.26}, "mean_basin_volumes_Å3": {"Eu": 17.8, "B": 9.0}}, "structure": {"cell": {"a": 4.153}, "sites": [["Eu", "1a", 0, 0, 0], ["B", "6f", 0.2016, 0.5, 0.5]], "relaxed_in": "r²SCAN", "starting_structure": "a measured one from the Crystallography Open Database"}, "ground_state": {"method": "r²SCAN", "program": "our DFT code", "energy_above_hull_meV_per_atom": 0, "magnetic_order": "antiferromagnetic", "kind_of_order_is_decided_in_this_method": false}, "notes_on_the_results": {"notes": ["The remaining notes are on the crystal's structure and ground state.", "The magnetic order is undecided, since the lowest states are too close to rank with confidence."]}, "run_times": {"this_property": ["Our DFT code, r²SCAN single point with Bader charges (28 atoms, 432 k-points, spin-polarised): 43 s on 16 vCPUs (AMD EPYC)."]}}